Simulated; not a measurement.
{"formula": "Rb2AuBi", "space_group": "Cmcm", "property": "Mössbauer parameters", "of": {"nucleus": "197Au"}, "method": {"name": "r²SCAN+rVV10", "program": "dft", "known_error": "Those of linear gold(I) were 11 to 38% too small, and those of square-planar gold(III) up to 1.9 mm/s off, most of all where the measured one is near zero."}, "notes": ["Spin–orbit coupling is left out, which can move the gradients at and beside Au and Bi. In our tests it moved some heavy elements' by next to nothing, and Bi's in Bi₂Se₃ by over half.", "The line was fitted to shifts from −1.47 to +2.45 mm/s, so one outside that range may be further off."], "caution": "The crystal's structure or ground state is in some doubt; see the notes after the results.", "structure": {"cell": {"a": 11.088, "b": 7.94, "c": 6.935}, "sites": [["Rb", "8g", 0.1674, 0.3164, 0.25], ["Au", "4a", 0, 0, 0], ["Bi", "4c", 0, 0.7327, 0.25]], "relaxed_in": "r²SCAN+rVV10", "starting_structure": "a calculated one, made by putting other elements into a structure from the Materials Project or the Crystallography Open Database and relaxing it with the learned potential PET-OMat"}, "values": {"sites": {"Au": {"isomer_shift_mm_per_s": null, "quadrupole_splitting_mm_per_s": -4.73, "Vzz_1e21_V_per_m2": -44.5, "asymmetry": 0.11, "Vzz_axis": "towards a neighbouring Bi"}}}, "ground_state": {"method": "r²SCAN+rVV10", "program": "dft", "energy_above_hull_meV_per_atom": 0, "magnetic_order": "none"}, "notes_on_the_results": {"notes": ["The parameters are for atoms at rest. Velocities are for the γ ray of 77.3 keV. The splitting has the sign of eQVzz, for the ground level's tabulated quadrupole moment Q of +547 mb (Stone, IAEA, INDC(NDS)-0833, 2021).", "At Au the isomer shift comes out as +3.85 mm/s.", "By Löwdin's projections in the DFT code, Au's d orbitals hold 9.81 electrons, and dxy + dx²−y² − (dxz + dyz)/2 − dz² is +0.14, with z along the axis of Vzz. These counts move charge from anions to cations, so they compare only between sites with like neighbours, and to about 0.03 electron. A positive imbalance makes Vzz more positive, but uneven p orbitals, which aren't counted, often outweigh it.", "The isomer shift is against a source in Pt, from the density at the nucleus by a straight line that is fitted to the measured shifts of 12 sites. It misses those by nearly a fifth of their range, so the shift isn't given as a value.", "The remaining notes are on the crystal's structure and ground state.", "Spin–orbit coupling narrows the gap in r²SCAN+rVV10 little, if at all. In our tests on such compounds of Pb, Bi or Po, that gap was typically 20 to 30% narrower than HSE06's, which may itself be too wide.", "We don't give the band gap with spin–orbit coupling, which is in doubt."]}, "run_times": {"this_property": ["r²SCAN+rVV10 single point with electric field gradients (8 atoms, 144 k-points): 17 s on 4 vCPUs (Intel Xeon).", "r²SCAN+rVV10 single point (8 atoms, 144 k-points): 31 s on 4 vCPUs (Intel Xeon).", "Together these used 3.2 vCPU-minutes."]}}